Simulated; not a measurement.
{"formula": "Na2VO(P2O7)", "space_group": "P4bm", "property": "altermagnetism and spin splitting", "method": {"name": "r²SCAN+U (U = 1 eV on V)", "program": "dft", "known_error": "Its classing of a given order agreed with a second analysis for all 137 antiferromagnets in our tests, and r²SCAN overstated the largest splitting by 40% in the one metal that we set against photoemission (Yang et al., arXiv:2405.12575)."}, "notes": ["These values belong to the calculated collinear order, which may well not be the real one, and another order would have others.", "The splittings leave out spin–orbit coupling, and are between each band and the same band of the other spin at its k-point. A mean splitting is over a mesh of 251 k-points that is skewed to keep off the planes where symmetry allows no splitting. Bands are paired in order of energy, which understates a splitting where they cross.", "The remaining notes are on the crystal's structure and ground state.", "A real form can lie above another if it is made at high pressure or temperature. DFT can also misrank two forms, as r²SCAN puts rutile above anatase, and hcp Co above bcc.", "r²SCAN+U can choose the wrong magnetic order, or give one to a crystal that really has none.", "A U can give moments to a compound with one d electron that really has none, as it does the metal SrVO₃, and VO₂, whose ions really pair."], "caution": "The crystal's structure or ground state is in some doubt; see the notes after the results.", "structure": {"cell": {"a": 8.251, "c": 4.88}, "sites": [["Na", "4c", 0.1744, 0.6744, 0], ["V", "2a", 0, 0, 0.4469], ["P", "4c", 0.3707, 0.8707, 0.4607], ["O", "2a", 0, 0, 0.7727], ["O", "2b", 0.5, 0, 0.3385], ["O", "4c", 0.3719, 0.8719, 0.7658], ["O", "8d", 0.0772, 0.2127, 0.3236]], "relaxed_in": "r²SCAN+U (U = 1 eV on V)", "starting_structure": "a calculated one from the Materials Project"}, "values": {"is_altermagnet": true, "largest_spin_moment_within_a_sphere_μB": 0.71, "wave_type": "g", "mean_splitting_in_the_top_1_eV_of_filled_states_eV": 0.0, "mean_splitting_in_the_bottom_1_eV_of_empty_states_eV": 0.003, "largest_splitting_in_those_filled_states_eV": 0.001, "is_clearly_below_other_sorts_of_order": false, "best_other_order_less_best_altermagnet_meV_per_magnetic_atom": 0.0}, "ground_state": {"method": "r²SCAN+U", "program": "dft", "energy_above_hull_meV_per_atom": 48, "magnetic_order": "antiferromagnetic"}, "notes_on_the_results": {"notes": ["In the calculated order, spins are parallel out to 4.88 Å, and opposed in all of the V–V pairs at 5.83 Å and in all at 7.61 Å. The real crystal's pattern can be another.", "It is an altermagnet, of g-wave type. No translation or inversion takes one spin's atoms to the other's, but a mirror does. So the two spins' bands are split, with a sign that changes across four surfaces through Γ. Of the orders that were searched, the best that isn't an altermagnet lies within 0.5 meV per V of it, which is too close to rank. That compares the best order of each sort on the structure and k-points of the search's rougher runs, and so leaves out what each gains by relaxing. An order that alternates from cell to cell is no altermagnet. For each of the 5 distinct ways to double the cell, the one that is most like this order was also run, with no atom moved from this order's own relaxed structure. The lowest of those, which alternates across the (001) planes, lies within 0.5 meV per V of it, which is too close to rank. The energy that is given for the best other order counts the lowest of the doubled cells too.", "The remaining notes are on the crystal's structure and ground state.", "Another structure of this formula, one from the Materials Project in space group P2_1/c, lies 38 meV per atom below the crystal."]}, "run_times": {"this_property": ["r²SCAN+U single point with band energies (26 atoms, 128 k-points, bands at 125 k-points, spin-polarised): 73 s on 16 vCPUs (AMD EPYC).", "r²SCAN+U single point, 6 runs (spin-polarised): from 14 s (26 atoms, 64 k-points) to 38 s (52 atoms, 32 k-points) on 16 vCPUs (AMD EPYC), summing to 2.4 min.", "Together these used 57 vCPU-minutes."]}}